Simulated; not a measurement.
{"formula": "MgSn2As2", "space_group": "R-3m", "property": "relaxed structure and formation energy", "method": {"name": "r²SCAN+rVV10", "program": "dft", "known_error": "On compounds with a large volume per atom in our tests, it missed measured formation enthalpies by 0.06 eV per atom and volumes by 1.7% on average. Its competing phases and elements may have used one too. Put on one zero, their energies agreed within 0.13 meV per atom in nine of ten, but about one magnetic run in fifty ended in another state."}, "notes": ["A learned potential took the relaxation's first steps, and DFT finished it. No distortion of lower symmetry was looked for, except any that an order of spins or orbitals brings, so the crystal may be unstable against one.", "The values with spin–orbit coupling rest on a further run, with no atom moved. All the others leave it out.", "The hull is built from a list of measured and predicted phases of these elements, in the same method. Most of those were relaxed by a learned potential and then loosely by DFT, which in a few left the potential's cell as it was.", "The states at the Fermi level are averaged over about 0.1 eV.", "Our list of phases has no other structure of this formula, so none was compared."], "values": {"formation_energy_eV_per_atom": -0.283, "energy_above_hull_meV_per_atom": 38, "cohesive_energy_eV_per_atom": 3.26, "band_gap_eV": 0.0, "states_at_fermi_level_per_eV_per_atom": 0.22, "unenhanced_sommerfeld_coefficient_mJ_per_K2_per_mol_of_atoms": 0.52, "density_g_per_cm3": 5.76, "volume_Å3_per_atom": 23.72, "magnetic_order": "none", "formation_energy_with_spin_orbit_eV_per_atom": -0.28, "band_gap_with_spin_orbit_eV": 0.0, "states_at_fermi_level_with_spin_orbit_per_eV_per_atom": 0.22, "dimensions_of_bonding": 3, "is_polar": false, "nearest_neighbours_Å": {"Sn–As": 2.76, "Mg–As": 2.83}, "neighbours": {"Mg": "6 As at 2.83 Å [MgAs₆ octahedron]", "Sn": "3 As at 2.76 Å and 3 Sn at 3.24 Å", "As": "3 Sn at 2.76 Å and 3 Mg at 2.83 Å"}, "shortest_distances_of_other_pairs_Å": {"Mg–Sn": 3.86}, "lowest_mixture_of_other_formulas": [{"formula": "MgSnAs2", "space_group": "I-42d", "share_of_atoms": 0.8, "formation_energy_eV_per_atom": -0.402, "structure_is_from": "the Materials Project"}, {"formula": "Sn", "share_of_atoms": 0.2}], "energy_above_that_mixture_meV_per_atom": 38}, "structure": {"cell": {"a": 4.042, "c": 25.141}, "sites": [["Mg", "3a", 0, 0, 0], ["Sn", "6c", 0, 0, 0.2112], ["As", "6c", 0, 0, 0.397]], "relaxed_in": "r²SCAN+rVV10", "before_relaxation": {"source": "a guess, made by putting other elements into another crystal's structure, and relaxing or resizing it with learned potentials", "space_group": "R-3m", "cell": {"a": 4.031, "c": 25.804}, "sites": [["Mg", "3a", 0, 0, 0], ["Sn", "6c", 0, 0, 0.2129], ["As", "6c", 0, 0, 0.3961]]}}, "notes_on_the_results": {"notes": ["The formation energy is relative to hcp Mg, grey Sn and grey As.", "The relaxed crystal is itself among the listed phases, one built by analogy with a form of SrSn₂As₂.", "No moments survive from a start with parallel spins.", "Its electrons could fill whole bands, but these overlap the next by at least 1.41 eV."]}, "run_times": {"relaxation_and_ground_state": ["The learned potential PET-MAD, first guess at the structure, which DFT may not use (5 atoms): 12 s on 4 vCPUs (Intel Xeon).", "r²SCAN+rVV10 single point, 3 runs (5 atoms): from 6 s (338 k-points, light settings) to 9 s (338 k-points, spin-polarised, light settings) on 4 vCPUs (AMD EPYC), summing to 22 s.", "r²SCAN+rVV10 relaxation, 2 runs (5 atoms): 6 s (392 k-points, 8 steps) and 8 s (800 k-points, 6 steps) on 16 vCPUs (AMD EPYC).", "r²SCAN+rVV10 single point with band energies (5 atoms, 400 k-points, bands at 213 k-points): 6 s on 16 vCPUs (AMD EPYC).", "r²SCAN+rVV10 single point with density of states (5 atoms, 196 k-points, 1,568-point k-mesh for the density of states): 11 s on 4 vCPUs (AMD EPYC).", "r²SCAN+rVV10+SOC single point with density of states (5 atoms, 196 k-points, 1,568-point k-mesh for the density of states): 9 s on 16 vCPUs (AMD EPYC).", "Together these used 11 vCPU-minutes."]}}